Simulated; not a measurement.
{"series": "Wet etching of Hf(OH)₃–OHf(OH)₃, with 2 further water molecules", "what_changes": "the etchant", "about": "These values are gathered from the members' own records, and the series may have further members that aren't given here. A pair of members is compared in the methods that have both. The methods disagree on it if two put it in opposite orders, each by more than any stated margin, and it's otherwise too close to tell if one is within that margin. Signs are counted likewise. A percentage is null where the mean size is within the margin. Agreement between methods doesn't show that they're right.", "quantities": [{"quantity": "the free-energy barrier at 25 °C, in kJ/mol, as the largest rise from the separate reactants, their complex or an intermediate", "methods_and_checks": ["Each cluster is a free molecule, whose name gives the bond that breaks after a dash, or as atoms 1 and 2 of its SMILES, and one step's rate isn't a film's etch rate. The functionals' values are def2-TZVPD single points by PySCF 2.15.1, in SMD water unless another continuum is named, on B3LYP-D4's structures, which a learned potential proposed, and with B3LYP-D4's vibrations. Any CCSD(T) is Psi4 1.11's DLPNO, with MP2's correction to the basis limit and ωB97M-V's solvation. The separate reactants are the cluster alone, and the etchant with its waters, each at 1 mol/L but for water, which is pure. Every method's barrier is along the path whose top is the lowest found by ωB97M-V, though it may start from a minimum beside that path, and every method's highest free energy is on that same path, which needn't be the lowest by the other methods. These calculations missed their check against measurements. ωB97M-V's barriers are 13 kJ/mol (17%) off on average for molecules in water, and order 49 of 53 clearly different pairs rightly, but its differences are about as far off as the measured ones are large. Against films' etch rates it's 27 kJ/mol (30%) off for Si, Ge and their compounds, and 44 (54%) too low for metals' oxides. It orders only 24 of 35 clear pairs of films rightly, and wrongly makes nitride faster than silica in dilute HF, and Ge slower than Si in H₂O₂.", "A metal starts with at most four neighbours here, fewer than it has in many solids, and so may react far more easily than its film. Its levels include its uptake of water, which is taken to be fast, so they aren't like for like with a nonmetal's. It can take up only the case's own few waters, which it shares with any second metal, so it may still have too few.", {"for": ["OH⁻", "H₃O⁺ (hydrolysis)"], "about": "Water's own path also runs in such a bath, so a barrier above water's doesn't mean that this etchant slows the step."}], "members": [{"member": "water", "note": "Hydrolysis.", "ωB97M-V": 53.3, "PBE0-D3(BJ)": 44.7, "r²SCAN-D4": 46.2, "LC-ωPBE-D3(BJ)": 51.6, "ωB97M-V in C-PCM": 73.2}, {"member": "OH⁻", "note": "Hydrolysis.", "ωB97M-V": 57.2, "PBE0-D3(BJ)": 50.2, "r²SCAN-D4": 50.5, "LC-ωPBE-D3(BJ)": 57.4, "ωB97M-V in C-PCM": 78.7}, {"member": "H₃O⁺ (hydrolysis)", "note": "Hydrolysis.", "ωB97M-V": 54.7, "PBE0-D3(BJ)": 49.1, "r²SCAN-D4": 52.9, "LC-ωPBE-D3(BJ)": 55.4, "ωB97M-V in C-PCM": 62.1}, {"member": "HF", "note": "Binding first.", "ωB97M-V": 53.6, "PBE0-D3(BJ)": 44.3, "r²SCAN-D4": 47.0, "LC-ωPBE-D3(BJ)": 51.4, "ωB97M-V in C-PCM": 79.6}, {"member": "F⁻", "note": "Binding first.", "ωB97M-V": 56.3, "PBE0-D3(BJ)": 47.9, "r²SCAN-D4": 48.8, "LC-ωPBE-D3(BJ)": 55.2, "ωB97M-V in C-PCM": 64.3}, {"member": "HF₂⁻", "note": "Binding first.", "ωB97M-V": 63.2, "PBE0-D3(BJ)": 56.9, "r²SCAN-D4": 58.2, "LC-ωPBE-D3(BJ)": 64.4, "ωB97M-V in C-PCM": 73.6}, {"member": "H₃PO₄", "note": "Binding first.", "ωB97M-V": 52.0, "PBE0-D3(BJ)": 44.2, "r²SCAN-D4": 46.5, "LC-ωPBE-D3(BJ)": 50.5, "ωB97M-V in C-PCM": 56.0}], "agreement": {"margin": 4.0, "all methods": {"on_each_member's_sign": {"agree": 7, "disagree": 0}, "on_each_pair's_order": {"agree": 3, "disagree": 4, "too_close_to_tell": 14}}, "PBE0-D3(BJ) against ωB97M-V": {"on_each_member's_sign": {"agree": 7, "disagree": 0}, "on_each_pair's_order": {"agree": 7, "disagree": 0, "too_close_to_tell": 14}, "mean_difference": -7.57, "mean_absolute_difference_as_percent_of_the_mean_size": 13.6, "mean_absolute_difference_in_changes_between_members_as_percent_of_their_mean_size": 38.8}, "r²SCAN-D4 against ωB97M-V": {"on_each_member's_sign": {"agree": 7, "disagree": 0}, "on_each_pair's_order": {"agree": 6, "disagree": 0, "too_close_to_tell": 15}, "mean_difference": -5.74, "mean_absolute_difference_as_percent_of_the_mean_size": 10.3, "mean_absolute_difference_in_changes_between_members_as_percent_of_their_mean_size": 51.0}, "LC-ωPBE-D3(BJ) against ωB97M-V": {"on_each_member's_sign": {"agree": 7, "disagree": 0}, "on_each_pair's_order": {"agree": 8, "disagree": 0, "too_close_to_tell": 13}, "mean_difference": -0.629, "mean_absolute_difference_as_percent_of_the_mean_size": 2.2, "mean_absolute_difference_in_changes_between_members_as_percent_of_their_mean_size": 37.9}, "ωB97M-V in C-PCM against ωB97M-V": {"on_each_member's_sign": {"agree": 7, "disagree": 0}, "on_each_pair's_order": {"agree": 5, "disagree": 2, "too_close_to_tell": 14}, "mean_difference": 13.9, "mean_absolute_difference_as_percent_of_the_mean_size": 24.9, "mean_absolute_difference_in_changes_between_members_as_percent_of_their_mean_size": 240.6}}}, {"quantity": "the path's highest free energy above the separate reactants at 25 °C, in kJ/mol", "methods_and_checks": ["Each cluster is a free molecule, whose name gives the bond that breaks after a dash, or as atoms 1 and 2 of its SMILES, and one step's rate isn't a film's etch rate. The functionals' values are def2-TZVPD single points by PySCF 2.15.1, in SMD water unless another continuum is named, on B3LYP-D4's structures, which a learned potential proposed, and with B3LYP-D4's vibrations. Any CCSD(T) is Psi4 1.11's DLPNO, with MP2's correction to the basis limit and ωB97M-V's solvation. The separate reactants are the cluster alone, and the etchant with its waters, each at 1 mol/L but for water, which is pure. Every method's barrier is along the path whose top is the lowest found by ωB97M-V, though it may start from a minimum beside that path, and every method's highest free energy is on that same path, which needn't be the lowest by the other methods. These calculations missed their check against measurements. ωB97M-V's barriers are 13 kJ/mol (17%) off on average for molecules in water, and order 49 of 53 clearly different pairs rightly, but its differences are about as far off as the measured ones are large. Against films' etch rates it's 27 kJ/mol (30%) off for Si, Ge and their compounds, and 44 (54%) too low for metals' oxides. It orders only 24 of 35 clear pairs of films rightly, and wrongly makes nitride faster than silica in dilute HF, and Ge slower than Si in H₂O₂.", "A metal starts with at most four neighbours here, fewer than it has in many solids, and so may react far more easily than its film. Its levels include its uptake of water, which is taken to be fast, so they aren't like for like with a nonmetal's. It can take up only the case's own few waters, which it shares with any second metal, so it may still have too few.", {"for": ["OH⁻", "H₃O⁺ (hydrolysis)"], "about": "Water's own path also runs in such a bath, so a barrier above water's doesn't mean that this etchant slows the step."}], "members": [{"member": "water", "ωB97M-V": -29.9, "PBE0-D3(BJ)": -17.1, "r²SCAN-D4": -33.1, "LC-ωPBE-D3(BJ)": -27.6, "ωB97M-V in C-PCM": -50.4}, {"member": "OH⁻", "ωB97M-V": -66.3, "PBE0-D3(BJ)": -44.9, "r²SCAN-D4": -62.1, "LC-ωPBE-D3(BJ)": -57.4, "ωB97M-V in C-PCM": -98.1}, {"member": "H₃O⁺ (hydrolysis)", "ωB97M-V": -59.3, "PBE0-D3(BJ)": -40.3, "r²SCAN-D4": -49.4, "LC-ωPBE-D3(BJ)": -54.3, "ωB97M-V in C-PCM": -86.5}, {"member": "HF", "ωB97M-V": -38.9, "PBE0-D3(BJ)": -23.5, "r²SCAN-D4": -39.3, "LC-ωPBE-D3(BJ)": -36.2, "ωB97M-V in C-PCM": -63.1}, {"member": "F⁻", "ωB97M-V": -31.9, "PBE0-D3(BJ)": -13.3, "r²SCAN-D4": -33.3, "LC-ωPBE-D3(BJ)": -21.6, "ωB97M-V in C-PCM": -74.3}, {"member": "HF₂⁻", "ωB97M-V": -14.0, "PBE0-D3(BJ)": -1.2, "r²SCAN-D4": -19.8, "LC-ωPBE-D3(BJ)": -9.2, "ωB97M-V in C-PCM": -51.3}, {"member": "H₃PO₄", "ωB97M-V": -63.6, "PBE0-D3(BJ)": -50.0, "r²SCAN-D4": -65.1, "LC-ωPBE-D3(BJ)": -60.7, "ωB97M-V in C-PCM": -72.9}], "agreement": {"margin": 4.0, "all methods": {"on_each_member's_sign": {"agree": 6, "disagree": 0, "too_close_to_tell": 1}, "on_each_pair's_order": {"agree": 14, "disagree": 4, "too_close_to_tell": 3}}, "PBE0-D3(BJ) against ωB97M-V": {"on_each_member's_sign": {"agree": 6, "disagree": 0, "too_close_to_tell": 1}, "on_each_pair's_order": {"agree": 19, "disagree": 0, "too_close_to_tell": 2}, "mean_difference": 16.2, "mean_absolute_difference_as_percent_of_the_mean_size": 37.4, "mean_absolute_difference_in_changes_between_members_as_percent_of_their_mean_size": 17.2}, "r²SCAN-D4 against ωB97M-V": {"on_each_member's_sign": {"agree": 7, "disagree": 0}, "on_each_pair's_order": {"agree": 19, "disagree": 0, "too_close_to_tell": 2}, "mean_difference": 0.257, "mean_absolute_difference_as_percent_of_the_mean_size": 8.7, "mean_absolute_difference_in_changes_between_members_as_percent_of_their_mean_size": 25.0}, "LC-ωPBE-D3(BJ) against ωB97M-V": {"on_each_member's_sign": {"agree": 7, "disagree": 0}, "on_each_pair's_order": {"agree": 18, "disagree": 0, "too_close_to_tell": 3}, "mean_difference": 5.27, "mean_absolute_difference_as_percent_of_the_mean_size": 12.1, "mean_absolute_difference_in_changes_between_members_as_percent_of_their_mean_size": 15.3}, "ωB97M-V in C-PCM against ωB97M-V": {"on_each_member's_sign": {"agree": 7, "disagree": 0}, "on_each_pair's_order": {"agree": 15, "disagree": 2, "too_close_to_tell": 4}, "mean_difference": -27.5, "mean_absolute_difference_as_percent_of_the_mean_size": 63.4, "mean_absolute_difference_in_changes_between_members_as_percent_of_their_mean_size": 55.8}}}, {"quantity": "the free energy of the whole reaction with the neutral reagent, between separate molecules with no explicit water at 25 °C, in kJ/mol", "methods_and_checks": ["Each cluster is a free molecule, whose name gives the bond that breaks after a dash, or as atoms 1 and 2 of its SMILES, and one step's rate isn't a film's etch rate. The functionals' values are def2-TZVPD single points by PySCF 2.15.1, in SMD water unless another continuum is named, on B3LYP-D4's structures, which a learned potential proposed, and with B3LYP-D4's vibrations. Any CCSD(T) is Psi4 1.11's DLPNO, with MP2's correction to the basis limit and ωB97M-V's solvation. The separate reactants are the cluster alone, and the etchant with its waters, each at 1 mol/L but for water, which is pure.", "Against eight measured equilibria, ωB97M-V's net reactions are 28 kJ/mol (109%) too favourable for the four in which HF replaces a borate's OH, and 6 (47%) off on average for the rest.", {"for": ["HF"], "about": "Against the NBS tables (Wagman et al., J. Phys. Chem. Ref. Data 11, Suppl. 2, 1982), ωB97M-V in SMD hydrates a lone HF 14 kJ/mol (43%) too weakly, and a water 4 kJ/mol (16%) too strongly, which by itself makes the side with HF too high."}], "members": [{"member": "water", "ωB97M-V": 4.7, "PBE0-D3(BJ)": 6.4, "r²SCAN-D4": 6.4, "LC-ωPBE-D3(BJ)": 4.1, "CCSD(T)": 12.6, "ωB97M-V in C-PCM": 1.8}, {"member": "HF", "ωB97M-V": -49.7, "PBE0-D3(BJ)": -47.3, "r²SCAN-D4": -50.1, "LC-ωPBE-D3(BJ)": -52.9, "CCSD(T)": -40.8, "ωB97M-V in C-PCM": -46.7}, {"member": "H₃PO₄", "ωB97M-V": -20.6, "PBE0-D3(BJ)": -20.7, "r²SCAN-D4": -17.9, "LC-ωPBE-D3(BJ)": -24.4, "CCSD(T)": -14.8, "ωB97M-V in C-PCM": -9.7}], "agreement": {"margin": 4.0, "all methods": {"on_each_member's_sign": {"agree": 2, "disagree": 0, "too_close_to_tell": 1}, "on_each_pair's_order": {"agree": 3, "disagree": 0}}, "PBE0-D3(BJ) against ωB97M-V": {"on_each_member's_sign": {"agree": 3, "disagree": 0}, "on_each_pair's_order": {"agree": 3, "disagree": 0}, "mean_difference": 1.33, "mean_absolute_difference_as_percent_of_the_mean_size": 5.6, "mean_absolute_difference_in_changes_between_members_as_percent_of_their_mean_size": 4.6}, "r²SCAN-D4 against ωB97M-V": {"on_each_member's_sign": {"agree": 3, "disagree": 0}, "on_each_pair's_order": {"agree": 3, "disagree": 0}, "mean_difference": 1.33, "mean_absolute_difference_as_percent_of_the_mean_size": 6.4, "mean_absolute_difference_in_changes_between_members_as_percent_of_their_mean_size": 5.7}, "LC-ωPBE-D3(BJ) against ωB97M-V": {"on_each_member's_sign": {"agree": 3, "disagree": 0}, "on_each_pair's_order": {"agree": 3, "disagree": 0}, "mean_difference": -2.53, "mean_absolute_difference_as_percent_of_the_mean_size": 10.1, "mean_absolute_difference_in_changes_between_members_as_percent_of_their_mean_size": 5.9}, "CCSD(T) against ωB97M-V": {"on_each_member's_sign": {"agree": 3, "disagree": 0}, "on_each_pair's_order": {"agree": 3, "disagree": 0}, "mean_difference": 7.53, "mean_absolute_difference_as_percent_of_the_mean_size": 30.1, "mean_absolute_difference_in_changes_between_members_as_percent_of_their_mean_size": 5.7}, "ωB97M-V in C-PCM against ωB97M-V": {"on_each_member's_sign": {"agree": 2, "disagree": 0, "too_close_to_tell": 1}, "on_each_pair's_order": {"agree": 3, "disagree": 0}, "mean_difference": 3.67, "mean_absolute_difference_as_percent_of_the_mean_size": 22.4, "mean_absolute_difference_in_changes_between_members_as_percent_of_their_mean_size": 25.4}}}]}